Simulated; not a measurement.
{"formula": "CaPtO3", "space_group": "P6_322", "property": "refractive index and optical absorption", "method": {"name": "r²SCAN by independent particles, moved to HSE06's gap, without excitons, local fields, phonons or spin–orbit coupling", "program": "dft", "known_error": "In our tests on 54 crystals with direct gaps over 1.2 eV, it missed the refractive index measured below the gap by 3% on average, while Abbe numbers were about a quarter too high, and absorption near the edge was often only half the measured."}, "notes": ["If p, d or f levels of Pt form a band edge, spin–orbit coupling mixes them, which can brighten a weak or forbidden transition, though not one that parity forbids.", "If this gap lies between the filled and the empty d levels of Pt, excitations within that shell can absorb light far below it.", "The onsets share the error of HSE06's gap. We have no test on such crystals, and in our tests on nine compounds of Pd, Pt or Ir without moments, none an oxide, fluoride or chloride, HSE06 missed the measured gap by 0.3 eV on average, either way.", "Coordinates of k are in the reciprocal axes of the conventional cell.", "The remaining notes are on the crystal's structure and ground state.", "In our tests on compounds of Rh, Ir, Pd, Pt or Au with oxygen or a halogen, the gap in r²SCAN was typically 30 to 50% narrower than HSE06's, which may itself be too wide.", "With spin–orbit coupling a gap in r²SCAN is usually too narrow, so it needn't be nearer the real one than the gap without."], "caution": "Some of these results are doubtful; see the notes after them.", "values": {"refractive_index_at_long_wavelengths": 2.15, "electronic_permittivity": 4.61, "refractive_index_at_589_nm": 2.21, "refractive_index_at_589_nm_by_polarisation": {"across c": 2.11, "along c": 2.42}, "birefringence_at_long_wavelengths": 0.285, "birefringence_at_589_nm": 0.311, "abbe_number": 24, "onset_of_direct_absorption_at_1_per_μm_eV": 4.09, "onset_above_band_gap_eV": 0.31, "onset_of_direct_absorption_at_10_per_μm_eV": 4.52, "direct_absorption_at_589_nm_per_μm": 0, "efficiency_of_an_ideal_solar_cell_0.5_μm_thick_by_direct_absorption_percent": 0.0}, "structure": {"cell": {"a": 5.369, "c": 5.508}, "sites": [["Ca", "2c", "1/3", "2/3", 0.25], ["Pt", "2b", 0, 0, 0.25], ["O", "6g", 0.722, 0, 0]], "relaxed_in": "r²SCAN", "starting_structure": "a calculated one from the Alexandria database"}, "ground_state": {"method": "r²SCAN", "program": "dft", "energy_above_hull_meV_per_atom": 82, "magnetic_order": "none"}, "notes_on_the_results": {"notes": ["Every transition is moved up by 1.38 eV, which makes the least direct gap 4.06 eV, as in HSE06. The band gap in HSE06 is 3.78 eV, and without phonons nothing is absorbed between the two.", "The transition across r²SCAN's least direct gap, at a point near k = (0.38, 0.21, 0.12), is weak: its Kane energy 2|p|²/m is 0.01 eV, as a mean over polarisations (0.01 across c and 0.02 along c). The first transition at that point whose mean Kane energy is 1 eV or more lies 2.49 eV higher.", "The polarisations' onsets lie close together: their spread, from where one reaches 1 per μm to where all do, is 0.03 eV.", "Up to 11 eV, the mean ε₂, smoothed by 0.1 eV, has peaks of 2.7 at 5.0 eV, 14 at 6.4 eV and 4.2 at 8.9 eV.", "Spin–orbit coupling, which is left out, narrows the least direct gap by 0.26 eV, and may move the onsets by as much.", "The remaining notes are on the crystal's structure and ground state.", "The crystal lies 82 meV per atom above another structure of this formula, a measured one (COD 9010961) in space group Cmcm."]}, "run_times": {"this_property": ["HSE06 single point with band energies (10 atoms, 100 k-points, bands at 8 k-points): 32 s on 16 vCPUs (AMD EPYC).", "r²SCAN single point with independent-particle optics (10 atoms, 135 k-points, 97 bands, k·p interpolation between the k-points): 35 s on 4 vCPUs (Intel Xeon).", "r²SCAN single point with independent-particle optics (10 atoms, 135 k-points, 1 k-point for the optics, 37 empty bands): 12 s on 4 vCPUs (Intel Xeon).", "Together these used 12 vCPU-minutes."]}}